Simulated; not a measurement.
{"formula": "Ba2ScVO6", "space_group": "Fm-3m", "property": "effective masses", "method": {"name": "r²SCAN without spin–orbit coupling or phonons, as the bare bands' conductivity masses, averaged over each edge's carriers at 300 K", "program": "The DFT code and BoltzTraP2 26.3.1", "known_error": "In our tests against HSE06 with spin–orbit coupling, r²SCAN's mean masses were 8% off for the electrons of 12 semiconductors and 13% off for the holes of nine, which were mostly too light."}, "notes": ["The distance to the next band is the least at one k-point, among the states within 0.1 eV of the edge.", "The remaining notes are on the crystal's structure and ground state.", "The gap in r²SCAN is typically 20 to 30% too narrow, by our tests."], "values": {"electron_mass_mₑ": 1.0, "electron_density_of_states_mass_mₑ": 3.0, "effective_density_of_conduction_states_at_300_K_per_cm3": 1.3e+20, "conduction_bottom_at": "X", "distance_to_the_next_conduction_band_eV": 0.51, "hole_mass_mₑ": 2.1, "hole_density_of_states_mass_mₑ": 7.0, "effective_density_of_valence_states_at_300_K_per_cm3": 4.7e+20, "valence_top_at": "Γ", "distance_to_the_next_valence_band_eV": 0.0}, "structure": {"cell": {"a": 8.047}, "sites": [["Ba", "8c", 0.25, 0.25, 0.25], ["Sc", "4a", 0, 0, 0], ["V", "4b", 0.5, 0.5, 0.5], ["O", "24e", 0.2638, 0, 0]], "relaxed_in": "r²SCAN", "starting_structure": "a calculated one from the Alexandria database"}, "ground_state": {"method": "r²SCAN", "program": "dft", "energy_above_hull_meV_per_atom": 83, "magnetic_order": "none"}, "notes_on_the_results": {"notes": ["Three bands meet at the valence top, to within 5 meV."]}, "run_times": {"this_property": ["r²SCAN single point with band energies, 2 runs (10 atoms, 4×4×4 k-mesh): 9 s (bands at 22 k-points) and 16 s (bands at 125 k-points) on 4 vCPUs (Intel Xeon).", "r²SCAN single point with band energies, 3 runs (10 atoms, 4×4×4 k-mesh): from 8 s (bands at 244 k-points) to 8 s (bands at 320 k-points) on 16 vCPUs (AMD EPYC), summing to 24 s.", "BoltzTraP2, band interpolation and Boltzmann transport (10 atoms, 9 bands, 363 irreducible k-points): 8 s on 4 vCPUs (AMD EPYC).", "Together these used 8.6 vCPU-minutes."]}}